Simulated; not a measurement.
{"formula": "CsY5Te8", "space_group": "C2/m", "property": "relaxed structure and formation energy", "method": {"name": "r²SCAN+rVV10", "program": "dft"}, "notes": ["A learned potential took the relaxation's first steps, and DFT finished it. No distortion of lower symmetry was looked for, except any that an order of spins or orbitals brings, so the crystal may be unstable against one.", "The values with spin–orbit coupling rest on a further run, with no atom moved. All the others leave it out.", "The hull is built from a list of measured and predicted phases of these elements, in the same method. Most of those were relaxed by a learned potential and then loosely by DFT, which in a few left the potential's cell as it was.", "In our tests the cohesive energies of 22 transition metals missed by 0.4 eV per atom on average, and a compound carries its elements' errors in proportion.", "A label such as Y1 counts that element's sites, in the structure's order.", "The formation energy is relative to bcc Cs, hcp Y (ferromagnetic in r²SCAN+rVV10, unlike the real metal; the moments lower that metal by about 40 meV per Y atom) and trigonal Te.", "Our list of phases has no other structure of this formula, so none was compared.", "The gap in r²SCAN+rVV10 is typically 20 to 30% too narrow, by our tests.", "With spin–orbit coupling a gap in r²SCAN+rVV10 is usually too narrow, so it needn't be nearer the real one than the gap without."], "values": {"formation_energy_eV_per_atom": -1.684, "energy_above_hull_meV_per_atom": 6, "cohesive_energy_eV_per_atom": 4.72, "band_gap_eV": 1.22, "gap_is_direct": false, "least_direct_gap_eV": 1.38, "density_g_per_cm3": 5.18, "volume_Å3_per_atom": 36.59, "magnetic_order": "none", "formation_energy_with_spin_orbit_eV_per_atom": -1.675, "band_gap_with_spin_orbit_eV": 0.97, "least_direct_gap_with_spin_orbit_eV": 1.14, "dimensions_of_bonding": 3, "is_polar": false, "nearest_neighbours_Å": {"Y–Te": 3.0, "Cs–Te": 4.04}, "neighbours": {"Cs": "10 Te (4 at 4.04, 4 at 4.29 and 2 at 4.33 Å)", "Y1 and Y3": "6 Te at 3.01 to 3.18 Å [YTe₆ octahedron, angles 84 to 95°]", "Y2": "6 Te (2 at 3.00, 2 at 3.07 and 2 at 3.20 Å) [YTe₆ octahedron, angles 84 to 98°]", "Te1": "4 Y (2 at 3.05, 1 at 3.07 and 1 at 3.08 Å) and 1 Cs at 4.33 Å", "Te2": "5 Y (1 at 3.07, 2 at 3.18 and 2 at 3.20 Å)", "Te3 and Te4": "3 Y at 3.00 to 3.08 Å and 2 Cs at 4.04 to 4.29 Å"}, "shortest_distances_of_other_pairs_Å": {"Y–Y": 3.94}, "lowest_mixture_of_other_formulas": [{"formula": "CsY3Te5", "space_group": "Pnma", "share_of_atoms": 0.643, "formation_energy_eV_per_atom": -1.693, "structure_is_by_analogy": true}, {"formula": "Y2Te3", "space_group": "Fddd", "share_of_atoms": 0.357, "formation_energy_eV_per_atom": -1.685, "structure_is_from": "the Materials Project"}], "energy_above_that_mixture_meV_per_atom": 6}, "structure": {"cell": {"a": 22.449, "b": 4.38, "c": 10.722, "beta": 103.67}, "sites": [["Cs", "2a", 0, 0, 0], ["Y", "2d", 0, 0.5, 0.5], ["Y", "4i", 0.1556, 0, 0.4675], ["Y", "4i", 0.2038, 0, 0.8459], ["Te", "4i", 0.0753, 0, 0.6633], ["Te", "4i", 0.2664, 0, 0.3452], ["Te", "4i", 0.3356, 0, -0.002], ["Te", "4i", 0.4166, 0, 0.6909]], "relaxed_in": "r²SCAN+rVV10", "before_relaxation": {"source": "a calculated one from the Alexandria database", "space_group": "C2/m", "cell": {"a": 22.656, "b": 4.412, "c": 10.884, "beta": 104.03}, "sites": [["Cs", "2a", 0, 0, 0], ["Y", "2d", 0, 0.5, 0.5], ["Y", "4i", 0.1558, 0, 0.4695], ["Y", "4i", 0.2047, 0, 0.8447], ["Te", "4i", 0.0759, 0, 0.6619], ["Te", "4i", 0.2656, 0, 0.3453], ["Te", "4i", 0.3351, 0, 0.0022], ["Te", "4i", 0.4166, 0, 0.6877]]}}, "notes_on_the_results": {"notes": ["Through its 6 Te, Y1 shares edges with 6 Y, and corners with 4 Y (Y–Te–Y 132°). Through its 6 Te, Y2 shares a face with 1 Y, edges with 6 Y, and corners with 4 Y (Y–Te–Y 126 to 135°). Through its 6 Te, Y3 shares a face with 1 Y, edges with 4 Y, and corners with 6 Y (Y–Te–Y 126 to 135°). That count leaves out Cs.", "The relaxed crystal is itself among the listed phases, one from Alexandria.", "No moments survive from a start with parallel spins.", "The band gap is indirect, from Γ to the zone-boundary point k = (1, 0, 0). At their nearest, the two edges' k-points lie 0.29 Å⁻¹ apart. The least direct gap lies at a point near k = (0.24, 0, 0.01). Here k is in the reciprocal axes of the conventional cell."], "on_the_method": {"known_error": "On compounds with a large volume per atom in our tests, it missed measured formation enthalpies by 0.06 eV per atom and volumes by 1.7% on average. Its competing phases and elements may have used any of our builds. Put on one zero, their energies agreed within 0.13 meV per atom in nine of ten, but about one magnetic run in fifty ended in another state."}}, "run_times": {"relaxation_and_ground_state": ["The learned potential PET-MAD, first guess at the structure, which DFT may not use (14 atoms): 10 s on 4 vCPUs (Intel Xeon).", "r²SCAN+rVV10 single point (14 atoms, 25 k-points, spin-polarised): 7 s on 16 vCPUs (Intel Xeon).", "r²SCAN+rVV10 single point (14 atoms, 15 k-points): 20 s on 4 vCPUs (Intel Xeon).", "r²SCAN+rVV10 relaxation, 2 runs (14 atoms): 22 s (96 k-points, 5 steps) and 28 s (25 k-points, 8 steps) on 16 vCPUs (Intel Xeon).", "r²SCAN+rVV10 single point with band energies, 2 runs (14 atoms, 24 k-points): 10 s (bands at 60 k-points) and 21 s (bands at 27 k-points) on 16 vCPUs.", "r²SCAN+rVV10 single point with band energies, 2 runs (14 atoms, 24 k-points, bands at 11 k-points): 37 s each on 4 vCPUs (Intel Xeon).", "r²SCAN+rVV10+SOC single point with band energies, 2 runs (14 atoms, 15 k-points): 18 s (bands at 11 k-points) and 33 s (with a search for the band edges over many further k-points) on 16 vCPUs (Intel Xeon).", "Together these used 44 vCPU-minutes."]}}